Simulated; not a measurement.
{"formula": "Sr2Ca6Rh", "space_group": "Fm-3m", "property": "electric field gradients and quadrupole couplings", "method": {"name": "r²SCAN", "program": "dft", "known_error": "In our tests on 74 crystals, 83 quadrupole couplings of various elements lay typically 10% from the measured ones, and within 25% four times in five, though small ones can be far off."}, "notes": ["The gradients are for atoms at rest. Vzz is the tensor's principal value of largest size. A coupling is the size of eQVzz/h, for the isotope's tabulated quadrupole moment Q (Stone, IAEA, INDC(NDS)-0833, 2021)."], "values": {"sites": {"Sr": {"Vzz_1e21_V_per_m2": 0.0}, "Ca": {"Vzz_1e21_V_per_m2": -1.97, "asymmetry": 0.0, "Vzz_axis": "along ⟨100⟩ (towards a neighbouring Rh)", "isotope": "43Ca", "quadrupole_coupling_size_MHz": 1.94, "highest_NQR_line_MHz": 0.416}, "Rh": {"Vzz_1e21_V_per_m2": 0.0}}}, "structure": {"cell": {"a": 11.409}, "sites": [["Sr", "8c", 0.25, 0.25, 0.25], ["Ca", "24e", 0.2434, 0, 0], ["Rh", "4a", 0, 0, 0]], "relaxed_in": "r²SCAN", "starting_structure": "a calculated one from the Alexandria database"}, "ground_state": {"method": "r²SCAN", "program": "dft", "energy_above_hull_meV_per_atom": 11, "magnetic_order": "none"}, "notes_on_the_results": {"notes": ["Among the atoms of Ca, Vzz lies along 3 different directions."]}, "run_times": {"this_property": ["r²SCAN single point with electric field gradients, 2 runs (9 atoms): 12 s (8×8×8 k-mesh) and 19 s (10×10×10 k-mesh) on 4 vCPUs (AMD EPYC)."]}}